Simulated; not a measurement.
{"property": "hyperfine couplings of a paramagnetic defect, as ESR and ENDOR would see them", "host": "wurtzite GaN", "formula": "GaN", "defect": "Ca on a site of Ga next to F on a site of N", "symbol": "Ca_Ga–F_N", "charge": 0, "spin_S": "1/2", "method": "Every coupling is calculated by DFT, and not measured, in the plane-wave PAW program VASP 6.6.1 (a patched build), with the tensors as in Szász, Hornos, Marsman and Gali (Phys. Rev. B 88, 075202). Each is under its method's name: the screened hybrid HSE06; DD-PBE0, an unscreened hybrid with a share of 1/ε∞ = 0.184 of exact exchange (with ε∞ from r²SCAN in our DFT code); the meta-GGA r²SCAN; or the GGA PBEsol. With less exact exchange a trapped carrier tends to spread further. The cell has 156 sites, on r²SCAN's lattice from our DFT code, with one mean-value k-point, a cutoff of 405 eV and the PAW files Ca_sv_GW, F, Ga_d_GW and N. The starting structure and the spin came from an earlier search over sites, shapes and spins, in r²SCAN and HSE06 in our DFT code. HSE06 relaxed it at that spin, aiming at forces under 0.05 eV/Å. Each method was then made self-consistent at that one structure and spin, from HSE06's orbitals. To show the one k-point's error, which is probably smaller in the hybrids, PBEsol was also run on a 2×2×2 Monkhorst–Pack mesh. The contact term includes VASP's perturbative term for the core's polarisation at F and N, which VASP finds with a GGA's potential in every method. It leaves out the frozen core's polarisation at Ca and Ga. The calculation is scalar-relativistic, with no spin–orbit coupling, and so has no g shift and no orbital term. It has no vibrations either. Nuclear spins, moments and abundances are from EasySpin's table, after Stone (IAEA INDC(NDS)-0658 and 0650).", "lab_check": "For nuclei other than transition-metal guests' own, the method passed its check against 73 measured couplings of 45 centres: HSE06's median error in a coupling's size was 7%, with 65 within 30%. DD-PBE0's was 7%, r²SCAN's 10% and PBEsol's 19%. HSE06's median error in 16 measured quadrupole couplings' sizes was 8%, and 58 of 71 centres had the point group of their source's model. Signs weren't checked, and many of the measured values were read from abstracts or from others' tables. Another 8 measured centres have no finished calculation.", "known_error": "In tests in HSE06 on a few centres, the largest coupling of the atom with the most spin changed by up to 7% in a cell twice as large (5 centres, in SiC, AlN, Si₃N₄ and HfO₂), by up to 3% with a higher cutoff and finer grids (9 centres), and by under 1% when relaxed further (10). In the first two of those tests, weaker couplings changed by up to 11% and 6%. All of those were at the Γ point. For five more centres in smaller cells of InGaZnO₄, In₂O₃ and ZnO, three of them at a mean-value point, the higher cutoff and finer grids changed none by over 4%. In narrower gaps the spin reaches further, and the errors are larger: for Se⁺ in Si, in PBEsol, 512 sites on a mesh changed the nearest Si's coupling by about 20%, and a weaker one by over a factor of two. Each PAW file was tested on a few small radicals or free ions, against all-electron X2C in PySCF in the same functional, with the coupling's operator by our own code. Each isotope below has VASP's error in a for the worst test with s-like spin, and for the worst with pure p or d spin, whose a comes from polarisation alone, where there was such a test. Those errors are percentages of the all-electron HSE06 value, and a positive one lies on the side away from zero. With p or d spin, much of r²SCAN's and PBEsol's difference from HSE06 in a is this error in the core's treatment, so b and the atoms' spins compare the functionals more fairly. The field gradients weren't tested in that way. Quadrupole couplings of B, Zn, Ga, Ge and In may be somewhat off. Searching 61 defects again, with three times the random moves, found a lower state at 7 of their 183 stable charges (4%).", "definitions": "Couplings are for H = S·A·I, with the state's whole spin S, and include the sign of the isotope's magnetic moment. The isotropic part a is the contact term. The axial part b is half of the dipolar principal value of largest size, so an axial tensor has a + 2b along its axis and a − b across it. At g = 2, 28.0 MHz splits a line by 1 mT. Vzz is the electric field gradient's principal value of largest size, and η is |Vxx − Vyy|/|Vzz|. In the methods other than HSE06, b and Vzz are from the principal values whose axes lie nearest to HSE06's. An atom's spin is the net spin, in electrons, of all the space that is nearer to it than to any other atom, so a vacancy's is shared among its neighbours. The parts by angular momentum are those within its PAW sphere, which misses much of a diffuse orbital and can take in some of a neighbour's. Places are in Å from the defect's middle. They and the axes are in the Cartesian frame of the primitive cell below. A small v is a vacancy.", "notes": ["In the search this charge was never the lowest, at any Fermi level in the gap, so it would be seen only out of equilibrium, as after light or irradiation."], "structure_in_HSE06": {"in_words": "One Ca lies on a 4-fold site of Ga, with 1 F at 2.18 Å and 3 N at 2.21 to 2.24 Å. One F lies 0.72 Å from a 4-fold site of N, with 2 Ga at 1.96 to 1.98 Å and 1 Ca at 2.18 Å. Those two atoms are 2.18 Å apart.", "atoms_as_element_x_y_z_spin": ["Ca -0.65 0.72 0.50 0.08", "F 0.65 -0.72 -0.50 0.11", "Ga 0.80 -2.32 0.64 0.01", "Ga 0.80 -0.21 -2.40 0.01", "N -0.77 2.83 -0.15 0.00", "N -0.78 0.75 2.73 0.00", "N -2.55 -0.28 -0.14 0.00", "N 0.80 -2.08 -2.75 0.00", "Ga 2.46 0.84 0.66 0.41"]}, "spin_on_all_atoms_by_element": {"HSE06": {"Ca": 0.08, "F": 0.11, "Ga": 0.49, "N": 0.32}, "DD-PBE0": {"Ca": 0.08, "F": 0.11, "Ga": 0.48, "N": 0.33}, "r²SCAN": {"Ca": 0.07, "F": 0.1, "Ga": 0.48, "N": 0.35}, "PBEsol": {"Ca": 0.07, "F": 0.1, "Ga": 0.46, "N": 0.37}, "PBEsol on the mesh": {"Ca": 0.07, "F": 0.1, "Ga": 0.46, "N": 0.37}}, "isotopes": {"¹⁹F": {"I": "1/2", "γ/2π_MHz/T": 40.078, "natural_abundance_percent": 100.0, "tests_on_radicals": {"with s-like spin": {"all_electron_a_in_HSE06_MHz": 999, "VASP's_error_percent": {"HSE06": -1, "r²SCAN": 7, "PBEsol": 0}}, "with pure p spin": {"all_electron_a_in_HSE06_MHz": 153, "VASP's_error_percent": {"HSE06": 32, "r²SCAN": 205, "PBEsol": 59}}, "VASP's_error_in_b_in_HSE06_percent": 1}}, "⁴³Ca": {"I": "7/2", "γ/2π_MHz/T": -2.869, "Q_barn": -0.0408, "natural_abundance_percent": 0.135, "tests_on_radicals": {"with s-like spin": {"all_electron_a_in_HSE06_MHz": -299, "VASP's_error_percent": {"HSE06": 2, "r²SCAN": 3, "PBEsol": 3}}, "VASP's_error_in_b_in_HSE06_percent": -3}}, "⁶⁹Ga": {"I": "3/2", "γ/2π_MHz/T": 10.248, "Q_barn": 0.171, "natural_abundance_percent": 60.108, "tests_on_radicals": {"with s-like spin": {"all_electron_a_in_HSE06_MHz": 1783, "VASP's_error_percent": {"HSE06": -1, "r²SCAN": -3, "PBEsol": 0}}, "with pure p spin": {"all_electron_a_in_HSE06_MHz": -310, "VASP's_error_percent": {"HSE06": 22, "r²SCAN": 31, "PBEsol": 5}}, "VASP's_error_in_b_in_HSE06_percent": -2}}, "¹⁴N": {"I": "1", "γ/2π_MHz/T": 3.078, "Q_barn": 0.02044, "natural_abundance_percent": 99.632, "tests_on_radicals": {"with s-like spin": {"all_electron_a_in_HSE06_MHz": 127, "VASP's_error_percent": {"HSE06": 2, "r²SCAN": 13, "PBEsol": 5}}, "with pure p spin": {"all_electron_a_in_HSE06_MHz": 26.2, "VASP's_error_percent": {"HSE06": 6, "r²SCAN": 67, "PBEsol": 22}}, "VASP's_error_in_b_in_HSE06_percent": 3}}}, "about_the_shells": "No symmetry was imposed on the runs. The approximate point group has those of the crystal's operations that keep the nearby atoms within 0.07 Å (0.2 Å in a flexible network, if its bonds match), and the main spins and their couplings within 15%, in HSE06 or on a mesh if one was run. Spins and tensors are averaged over it, since the supercell and its k-point often have less symmetry than the defect. Where they split like nuclei by more than that, the group found is too low. A shell is the nuclei of one element that lie about as far from the defect's middle and whose principal values match within about 5% of the largest, by symmetry or by chance. Its values are their mean, and its place, neighbours and axis are those of one of them. Only the defect's own atoms, those with the most spin and the most strongly coupled are given, and none that lies nearly as close to the defect's image in the next cell. The values are for one frozen structure, whose spin can be gathered on fewer atoms than ESR finds. A real centre that hops or tunnels between like distortions shows their average, and one on another of the host's sites may differ.", "approximate_point_group": "C1", "shells": [{"nucleus": "¹⁹F", "count": 1, "role": "the defect's own", "place_Å": "0.65 -0.72 -0.50", "from_the_nearest_atom_with_the_most_spin_Å": 2.65, "neighbours": "2 Ga at 1.96 to 1.98 Å and 1 Ca at 2.18 Å", "spin_on_each_atom": {"HSE06": 0.109, "DD-PBE0": 0.108, "r²SCAN": 0.104, "PBEsol": 0.101, "PBEsol on the mesh": 0.101}, "spin_in_its_sphere_in_HSE06": {"s": 0.008, "p": 0.031}, "isotropic_a_MHz": {"HSE06": 837, "DD-PBE0": 829, "r²SCAN": 804, "PBEsol": 793, "PBEsol on the mesh": 801}, "core's_part_of_a_in_HSE06_MHz": -38.4, "axial_b_MHz": {"HSE06": 80.2, "DD-PBE0": 79.5, "r²SCAN": 82.5, "PBEsol": 72.7, "PBEsol on the mesh": 73.2}, "principal_values_in_HSE06_MHz": [997, 760, 753], "axis_of_b_in_HSE06": "0.65 0.57 0.50"}, {"nucleus": "⁴³Ca", "count": 1, "role": "the defect's own", "place_Å": "-0.65 0.72 0.50", "from_the_nearest_atom_with_the_most_spin_Å": 3.12, "neighbours": "1 F at 2.18 Å and 3 N at 2.21 to 2.24 Å", "spin_on_each_atom": {"HSE06": 0.078, "DD-PBE0": 0.077, "r²SCAN": 0.071, "PBEsol": 0.069, "PBEsol on the mesh": 0.069}, "spin_in_its_sphere_in_HSE06": {"s": 0.012, "p": 0.005, "d": 0.018}, "isotropic_a_MHz": {"HSE06": -25.1, "DD-PBE0": -24.5, "r²SCAN": -22.1, "PBEsol": -21.7, "PBEsol on the mesh": -21.4}, "axial_b_MHz": {"HSE06": -3.21, "DD-PBE0": -3.15, "r²SCAN": -3.2, "PBEsol": -2.83, "PBEsol on the mesh": -2.86}, "principal_values_in_HSE06_MHz": [-31.5, -22.0, -21.9], "axis_of_b_in_HSE06": "1.00 0.03 0.08", "quadrupole_coupling_eQVzz/h_MHz": {"HSE06": -1.87, "DD-PBE0": -1.88, "r²SCAN": -1.83, "PBEsol": -1.98, "PBEsol on the mesh": -1.98}, "η_in_HSE06": 0.84}, {"nucleus": "⁶⁹Ga", "count": 1, "role": "the one with the most spin in HSE06", "place_Å": "2.46 0.84 0.66", "neighbours": "3 N at 1.96 Å", "spin_on_each_atom": {"HSE06": 0.413, "DD-PBE0": 0.401, "r²SCAN": 0.403, "PBEsol": 0.353, "PBEsol on the mesh": 0.354}, "spin_in_its_sphere_in_HSE06": {"s": 0.109, "p": 0.153, "d": 0.007}, "isotropic_a_MHz": {"HSE06": 2110, "DD-PBE0": 2061, "r²SCAN": 2154, "PBEsol": 1835, "PBEsol on the mesh": 1853}, "axial_b_MHz": {"HSE06": 98.3, "DD-PBE0": 96.0, "r²SCAN": 97.5, "PBEsol": 83.9, "PBEsol on the mesh": 83.7}, "principal_values_in_HSE06_MHz": [2307, 2013, 2011], "axis_of_b_in_HSE06": "0.87 0.42 0.27", "quadrupole_coupling_eQVzz/h_MHz": {"HSE06": 23.1, "DD-PBE0": 24.4, "r²SCAN": 22.8, "PBEsol": 29.6, "PBEsol on the mesh": 29.6}, "η_in_HSE06": 0.09}, {"nucleus": "⁶⁹Ga", "count": 1, "place_Å": "4.01 3.54 0.58", "from_the_nearest_atom_with_the_most_spin_Å": 3.12, "neighbours": "4 N at 1.93 to 1.95 Å", "spin_on_each_atom": {"HSE06": 0.012, "DD-PBE0": 0.012, "r²SCAN": 0.012, "PBEsol": 0.013, "PBEsol on the mesh": 0.013}, "spin_in_its_sphere_in_HSE06": {"s": 0.005, "p": 0.005, "d": 0.002}, "isotropic_a_MHz": {"HSE06": 88.3, "DD-PBE0": 93.1, "r²SCAN": 101, "PBEsol": 109, "PBEsol on the mesh": 110}, "axial_b_MHz": {"HSE06": 4.11, "DD-PBE0": 4.13, "r²SCAN": 4.27, "PBEsol": 3.82, "PBEsol on the mesh": 3.89}, "principal_values_in_HSE06_MHz": [96.5, 84.5, 83.9], "axis_of_b_in_HSE06": "0.86 0.18 0.49", "quadrupole_coupling_eQVzz/h_MHz": {"HSE06": 3.03, "DD-PBE0": 2.94, "r²SCAN": 2.91, "PBEsol": 2.53, "PBEsol on the mesh": 2.58}, "η_in_HSE06": 0.74}, {"nucleus": "¹⁴N", "count": 1, "place_Å": "2.44 0.77 2.61", "from_the_nearest_atom_with_the_most_spin_Å": 1.96, "neighbours": "4 Ga at 1.93 to 1.96 Å", "spin_on_each_atom": {"HSE06": 0.094, "DD-PBE0": 0.094, "r²SCAN": 0.096, "PBEsol": 0.089, "PBEsol on the mesh": 0.089}, "spin_in_its_sphere_in_HSE06": {"s": 0.014, "p": 0.056}, "isotropic_a_MHz": {"HSE06": 40.2, "DD-PBE0": 40.0, "r²SCAN": 42.9, "PBEsol": 38.0, "PBEsol on the mesh": 37.9}, "core's_part_of_a_in_HSE06_MHz": -3.6, "axial_b_MHz": {"HSE06": 4.24, "DD-PBE0": 4.23, "r²SCAN": 4.37, "PBEsol": 3.81, "PBEsol on the mesh": 3.84}, "principal_values_in_HSE06_MHz": [48.7, 36.2, 35.8], "axis_of_b_in_HSE06": "0.45 0.21 0.87", "quadrupole_coupling_eQVzz/h_MHz": {"HSE06": 0.16, "DD-PBE0": 0.14, "r²SCAN": 0.13, "PBEsol": 0.11, "PBEsol on the mesh": 0.11}, "η_in_HSE06": 0.32}, {"nucleus": "¹⁴N", "count": 1, "place_Å": "2.42 2.65 -0.07", "from_the_nearest_atom_with_the_most_spin_Å": 1.96, "neighbours": "4 Ga at 1.93 to 1.96 Å", "spin_on_each_atom": {"HSE06": 0.086, "DD-PBE0": 0.086, "r²SCAN": 0.087, "PBEsol": 0.082, "PBEsol on the mesh": 0.082}, "spin_in_its_sphere_in_HSE06": {"s": 0.012, "p": 0.05}, "isotropic_a_MHz": {"HSE06": 36.8, "DD-PBE0": 36.7, "r²SCAN": 39.4, "PBEsol": 35.1, "PBEsol on the mesh": 35.7}, "core's_part_of_a_in_HSE06_MHz": -3.2, "axial_b_MHz": {"HSE06": 3.81, "DD-PBE0": 3.81, "r²SCAN": 3.94, "PBEsol": 3.49, "PBEsol on the mesh": 3.44}, "principal_values_in_HSE06_MHz": [44.4, 33.1, 33.0], "axis_of_b_in_HSE06": "0.46 0.87 -0.17", "quadrupole_coupling_eQVzz/h_MHz": {"HSE06": 0.18, "DD-PBE0": 0.17, "r²SCAN": 0.15, "PBEsol": 0.11, "PBEsol on the mesh": 0.12}, "η_in_HSE06": 0.81}, {"nucleus": "¹⁴N", "count": 1, "place_Å": "3.99 -0.15 -0.05", "from_the_nearest_atom_with_the_most_spin_Å": 1.96, "neighbours": "4 Ga at 1.95 to 1.96 Å", "spin_on_each_atom": {"HSE06": 0.046, "DD-PBE0": 0.047, "r²SCAN": 0.048, "PBEsol": 0.047, "PBEsol on the mesh": 0.048}, "spin_in_its_sphere_in_HSE06": {"s": 0.006, "p": 0.027}, "isotropic_a_MHz": {"HSE06": 18.9, "DD-PBE0": 19.1, "r²SCAN": 20.8, "PBEsol": 19.5, "PBEsol on the mesh": 19.9}, "core's_part_of_a_in_HSE06_MHz": -1.74, "axial_b_MHz": {"HSE06": 2.18, "DD-PBE0": 2.21, "r²SCAN": 2.27, "PBEsol": 2.07, "PBEsol on the mesh": 2.1}, "principal_values_in_HSE06_MHz": [23.2, 16.7, 16.7], "axis_of_b_in_HSE06": "0.98 -0.10 -0.15", "quadrupole_coupling_eQVzz/h_MHz": {"HSE06": 0.1, "DD-PBE0": 0.1, "r²SCAN": 0.09, "PBEsol": 0.08, "PBEsol on the mesh": 0.09}, "η_in_HSE06": 0.76}, {"nucleus": "¹⁴N", "count": 1, "place_Å": "4.00 5.37 -0.07", "from_the_nearest_atom_with_the_most_spin_Å": 4.84, "neighbours": "4 Ga at 1.93 to 1.95 Å", "spin_on_each_atom": {"HSE06": 0.01, "DD-PBE0": 0.01, "r²SCAN": 0.012, "PBEsol": 0.013, "PBEsol on the mesh": 0.012}, "spin_in_its_sphere_in_HSE06": {"s": 0.002, "p": 0.006}, "isotropic_a_MHz": {"HSE06": 4.66, "DD-PBE0": 4.93, "r²SCAN": 5.75, "PBEsol": 6.35, "PBEsol on the mesh": 6.95}, "core's_part_of_a_in_HSE06_MHz": -0.38, "axial_b_MHz": {"HSE06": 0.47, "DD-PBE0": 0.5, "r²SCAN": 0.55, "PBEsol": 0.57, "PBEsol on the mesh": 0.5}, "principal_values_in_HSE06_MHz": [5.61, 4.19, 4.19], "axis_of_b_in_HSE06": "0.28 0.95 -0.14", "quadrupole_coupling_eQVzz/h_MHz": {"HSE06": -0.18, "DD-PBE0": -0.18, "r²SCAN": -0.17, "PBEsol": -0.16, "PBEsol on the mesh": -0.16}, "η_in_HSE06": 0.25}], "agreement_between_methods": {"about": "Each is against HSE06. The overlap is 1 − Σ|s − s′|/Σ(|s| + |s′|) over all atoms, and is 1 where their spins are the same. The counts and the mean are over the shells above that have a principal value of 5 MHz or more in HSE06, and the mean is of the changes' sizes, in the principal value whose axis lies nearest to that of HSE06's largest.", "DD-PBE0": {"overlap_of_the_atoms'_spins": 0.99, "shells_with_the_same_sign_of_a": "8 of 8", "same_strongest_shell": true, "mean_change_in_the_largest_principal_value_percent": 2}, "r²SCAN": {"overlap_of_the_atoms'_spins": 0.97, "shells_with_the_same_sign_of_a": "8 of 8", "same_strongest_shell": true, "mean_change_in_the_largest_principal_value_percent": 9}, "PBEsol": {"overlap_of_the_atoms'_spins": 0.91, "shells_with_the_same_sign_of_a": "8 of 8", "same_strongest_shell": true, "mean_change_in_the_largest_principal_value_percent": 12}}, "host_crystal": {"space_group": "P6_3mc", "primitive_cell_Å": ["3.1839 0.0000 0.0000", "-1.5920 2.7574 0.0000", "0.0000 0.0000 5.1846"], "supercell_matrix": [[3, -1, 1], [-2, -3, 2], [1, -2, -2]], "nearest_image_Å": 12.6}, "run_times": ["a rough start in PBEsol or PBEsol+U, an HSE06 relaxation, and the couplings in HSE06 and then in the three other methods, and in PBEsol on a mesh, in VASP (156 atoms): 12,305 s on 32 vCPUs (Intel Xeon)."]}